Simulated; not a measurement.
{"material": "CuAu(101) on ReB₂(10−10) (rhenium diboride structure)", "family": "metal films on borides", "design": {"metal": "CuAu(101)", "substrate": "ReB2(10-10)"}, "interface": "CuAu(101) on ReB₂(10−10) (rhenium diboride structure)", "metal_structure": "L1₀", "model": "A clean film on a clean face, at 0 K. It is strained to a common cell with at least six of its atoms to a layer, and never to a smaller one or a multiple of that, even where the two lattices match, so it usually meets the face at many different sites. The work of adhesion is the work to part them, or twice the metal's surface energy if that is less. The contact angle follows from it by the Young–Dupré equation.", "method": "r²SCAN+rVV10 with PAW at 450 eV, in the DFT code. The learned potential PET-MAD searched for the face's reconstruction and the film's placing, and DFT relaxed the lowest that it found, with the ceramic's lower half held and the film's outer layers rigid. There is no dipole correction. Each material's crystal and surface energy, and an insulator's band edges, were calculated once beforehand, and aren't among this design's timed runs.", "check_against_measurements": {"summary": "The work of adhesion was compared with published wetting, mostly read at second hand (Samsonov 1973, Passerone 2006 and 2007, and others). Nearly all is of liquid drops, whose works were divided by 0.78, the median ratio of the liquids' measured tensions to the calculated surface energies. On 18 pairs, changes were 1.21 J/m² off, against 1.36 for predicting none. All 18 were calculated to wet fully, though 13 were measured at over 90°, perhaps on oxidised faces. Each value is then twice the metal's surface energy, whatever the substrate. With one disputed pair, Cu on TiB₂, the method is no better than predicting no change. The height is unchecked. Those pairs are all on TiB₂, ZrB₂ and HfB₂, so the other borides are unchecked, as are films of Sb, Bi and compounds.", "properties": {"work of adhesion": {"bar": "missed, with an error in a change of 1.21 J/m² where at most 0.45 was allowed, and 55% of signs right where 80% were needed", "least_change_taken_as_resolved": "1.3 J/m²"}}}, "warnings": ["The film is perfectly ordered, and none of its elements is let gather at a face. Its contact angle is only formal."], "work_of_adhesion_J_per_m2": 2.81, "work_to_part_J_per_m2": 3.23, "work_to_part_before_sides_relax_J_per_m2": 3.55, "work_to_part_by_PET_MAD_J_per_m2": 2.57, "given_back_as_sides_relax_J_per_m2": {"film": 0.21, "ceramic": 0.11}, "contact_angle_degrees": 0, "metal_surface_energy_J_per_m2": 1.41, "ceramic_surface_energy_mean_of_both_faces_J_per_m2": 3.74, "first_layer_above_highest_ceramic_atom_angstrom": 2.04, "first_layer_to_nearest_ceramic_atom": {"Au–Re": {"least_angstrom": 2.63, "mean_angstrom": 2.89, "film_atoms": 7, "film_atoms_near_the_least": 4, "near_means_within_angstrom": 0.35}, "Au–B": {"least_angstrom": 2.27, "mean_angstrom": 2.61, "film_atoms": 7, "film_atoms_near_the_least": 4, "near_means_within_angstrom": 0.35}, "Cu–Re": {"least_angstrom": 2.55, "mean_angstrom": 2.75, "film_atoms": 7, "film_atoms_near_the_least": 5, "near_means_within_angstrom": 0.35}, "Cu–B": {"least_angstrom": 2.04, "mean_angstrom": 2.38, "film_atoms": 7, "film_atoms_near_the_least": 5, "near_means_within_angstrom": 0.35}}, "in_the_top_angstrom_of_a_cell_of_the_bare_face": "2 Re and 4 B", "area_angstrom2": 86.4, "film_principal_strains": [0.0122, -0.055], "angle_as_laid_between_film_shortest_in_plane_bond_and_face_shortest_repeat_degrees": 37.7, "k_mesh": [3, 3, 1], "crystals": ["ReB₂ is indexed in P63/mmc, with a = 2.897 Å, c = 7.457 Å, as DFT relaxed it. It started from the Crystallography Open Database's entry 2310090, which PET-MAD relaxed first.", "CuAu is indexed in P4/mmm, with a = 2.845 Å, c = 3.533 Å, as DFT relaxed it. It started from the Crystallography Open Database's entry 9004223, which PET-MAD relaxed first."], "structure_relaxed_by_PET_MAD": {"cell_angstrom": [[5.794, 7.457, 0.0], [-5.794, 7.457, 0.0], [0.0, 0.0, 28.171]], "elements": ["Re", "Re", "Re", "Re", "B", "B", "B", "B", "B", "B", "B", "B", "Re", "Re", "Re", "Re", "B", "B", "B", "B", "B", "B", "B", "B", "Re", "Re", "Re", "Re", "B", "B", "B", "B", "B", "B", "B", "B", "Re", "Re", "Re", "Re", "B", "B", "B", "B", "B", "B", "B", "B", "Re", "Re", "Re", "Re", "B", "B", "B", "B", "B", "B", "B", "B", "Re", "Re", "Re", "Re", "B", "B", "B", "B", "B", "B", "B", "B", "Re", "Re", "Re", "Re", "B", "B", "B", "B", "B", "B", "B", "B", "Re", "Re", "Re", "Re", "B", "B", "B", "B", "B", "B", "B", "B", "Cu", "Cu", "Cu", "Cu", "Cu", "Cu", "Cu", "Au", "Au", "Au", "Au", "Au", "Au", "Au", "Cu", "Cu", "Cu", "Cu", "Cu", "Cu", "Cu", "Au", "Au", "Au", "Au", "Au", "Au", "Au", "Cu", "Cu", "Cu", "Cu", "Cu", "Cu", "Cu", "Au", "Au", "Au", "Au", "Au", "Au", "Au", "Cu", "Cu", "Cu", "Cu", "Cu", "Cu", "Cu", "Au", "Au", "Au", "Au", "Au", "Au", "Au"], "positions_angstrom": [[-2.896, 9.321, 5.502], [0.001, 1.864, 5.502], [0.001, 9.321, 5.502], [2.898, 9.321, 5.502], [2.899, 4.072, 5.5], [0.002, 4.072, 5.5], [0.002, 11.529, 5.5], [-2.896, 4.072, 5.5], [2.898, 7.113, 5.502], [0.001, 7.113, 5.502], [0.001, 14.57, 5.502], [-2.896, 7.113, 5.502], [-1.448, 13.049, 6.213], [1.45, 5.592, 6.213], [-4.345, 5.592, 6.213], [-1.448, 5.592, 6.213], [-1.447, 10.831, 6.113], [1.45, 3.374, 6.113], [1.45, 10.831, 6.113], [-1.447, 3.374, 6.113], [-1.447, 7.811, 6.113], [-4.345, 7.811, 6.113], [1.45, 7.811, 6.113], [4.347, 7.811, 6.113], [-1.448, 9.321, 7.865], [-4.346, 9.321, 7.865], [1.449, 9.321, 7.865], [-1.448, 1.864, 7.865], [-1.448, 11.536, 7.872], [1.449, 4.079, 7.872], [1.449, 11.536, 7.872], [-1.448, 4.079, 7.872], [4.346, 7.106, 7.872], [1.449, 7.106, 7.872], [-4.346, 7.106, 7.872], [-1.448, 7.106, 7.872], [2.897, 5.593, 8.704], [-0.0, 5.593, 8.704], [0.0, 13.05, 8.704], [-2.897, 5.593, 8.704], [-2.897, 10.827, 8.704], [-0.0, 3.37, 8.704], [0.0, 10.827, 8.704], [2.897, 10.827, 8.704], [-2.897, 7.815, 8.704], [0.0, 0.358, 8.704], [-0.0, 7.815, 8.704], [2.897, 7.815, 8.704], [-2.895, 9.32, 10.407], [0.002, 1.862, 10.407], [-0.001, 9.318, 10.398], [2.9, 9.317, 10.409], [2.892, 4.085, 10.386], [-0.002, 4.082, 10.39], [0.001, 11.54, 10.38], [-2.891, 4.082, 10.381], [2.896, 7.099, 10.388], [0.0, 7.099, 10.39], [-0.0, 14.56, 10.386], [-2.892, 7.102, 10.384], [4.344, 5.591, 11.214], [1.448, 5.588, 11.228], [-4.337, 5.592, 11.205], [-1.449, 5.588, 11.227], [-1.451, 10.83, 11.213], [1.444, 3.371, 11.225], [1.451, 10.826, 11.203], [-1.449, 3.366, 11.233], [-1.448, 7.814, 11.231], [-4.343, 7.813, 11.219], [1.449, 7.809, 11.226], [4.346, 7.813, 11.233], [-1.443, 9.327, 12.922], [-4.346, 9.318, 12.899], [1.443, 9.318, 12.904], [-1.453, 1.842, 12.947], [-1.454, 11.552, 12.892], [1.429, 4.078, 12.92], [1.464, 11.542, 12.866], [-1.457, 4.07, 12.915], [4.342, 7.078, 12.914], [1.451, 7.09, 12.918], [-4.328, 7.107, 12.904], [-1.453, 7.106, 12.922], [2.89, 5.55, 13.651], [-0.017, 5.592, 13.676], [0.025, 13.047, 13.611], [-2.896, 5.586, 13.613], [-2.907, 10.838, 13.658], [-0.004, 3.373, 13.686], [0.005, 10.861, 13.555], [2.872, 10.835, 13.704], [-2.886, 7.802, 13.714], [0.013, 0.336, 13.663], [0.006, 7.792, 13.676], [2.899, 7.774, 13.72], [4.172, 13.462, 15.852], [2.746, 9.26, 15.232], [1.196, 19.848, 15.856], [1.629, 14.487, 15.444], [0.204, 10.059, 15.401], [-0.68, 15.66, 15.607], [3.46, 18.761, 15.662], [3.824, 16.105, 15.802], [2.162, 11.749, 16.002], [6.279, 14.937, 15.921], [1.39, 17.139, 15.835], [-0.348, 12.802, 16.203], [-0.996, 18.38, 15.803], [-2.707, 14.185, 16.062], [5.03, 15.445, 18.212], [3.415, 11.155, 18.215], [1.703, 21.864, 18.272], [2.566, 16.48, 18.177], [0.946, 12.21, 18.323], [0.081, 17.556, 18.159], [-1.624, 13.345, 18.341], [2.96, 13.821, 18.113], [1.326, 9.563, 17.849], [5.468, 12.742, 18.121], [0.494, 14.897, 18.026], [4.643, 18.055, 18.008], [-1.99, 15.985, 18.069], [2.164, 19.102, 18.14], [3.982, 12.765, 20.455], [2.327, 8.504, 20.455], [0.671, 19.156, 20.455], [1.499, 13.83, 20.455], [5.638, 17.026, 20.455], [-0.984, 14.895, 20.455], [3.155, 18.091, 20.455], [3.568, 15.428, 20.455], [1.913, 11.167, 20.455], [6.052, 14.363, 20.455], [1.085, 16.493, 20.455], [-0.57, 12.232, 20.455], [-1.398, 17.559, 20.455], [2.741, 20.754, 20.455], [4.634, 14.441, 22.671], [2.978, 10.18, 22.671], [1.323, 20.833, 22.671], [2.15, 15.507, 22.671], [0.495, 11.246, 22.671], [-0.333, 16.572, 22.671], [3.806, 19.768, 22.671], [2.564, 12.843, 22.671], [6.703, 16.039, 22.671], [5.048, 11.778, 22.671], [0.081, 13.909, 22.671], [4.22, 17.104, 22.671], [-2.402, 14.974, 22.671], [1.736, 18.17, 22.671]]}, "structure_relaxed_by_DFT": {"cell_angstrom": [[5.794, 7.457, 0.0], [-5.794, 7.457, 0.0], [0.0, 0.0, 28.171]], "elements": ["Re", "Re", "Re", "Re", "B", "B", "B", "B", "B", "B", "B", "B", "Re", "Re", "Re", "Re", "B", "B", "B", "B", "B", "B", "B", "B", "Re", "Re", "Re", "Re", "B", "B", "B", "B", "B", "B", "B", "B", "Re", "Re", "Re", "Re", "B", "B", "B", "B", "B", "B", "B", "B", "Re", "Re", "Re", "Re", "B", "B", "B", "B", "B", "B", "B", "B", "Re", "Re", "Re", "Re", "B", "B", "B", "B", "B", "B", "B", "B", "Re", "Re", "Re", "Re", "B", "B", "B", "B", "B", "B", "B", "B", "Re", "Re", "Re", "Re", "B", "B", "B", "B", "B", "B", "B", "B", "Cu", "Cu", "Cu", "Cu", "Cu", "Cu", "Cu", "Au", "Au", "Au", "Au", "Au", "Au", "Au", "Cu", "Cu", "Cu", "Cu", "Cu", "Cu", "Cu", "Au", "Au", "Au", "Au", "Au", "Au", "Au", "Cu", "Cu", "Cu", "Cu", "Cu", "Cu", "Cu", "Au", "Au", "Au", "Au", "Au", "Au", "Au", "Cu", "Cu", "Cu", "Cu", "Cu", "Cu", "Cu", "Au", "Au", "Au", "Au", "Au", "Au", "Au"], "positions_angstrom": [[-2.896, 9.321, 5.502], [0.001, 1.864, 5.502], [0.001, 9.321, 5.502], [2.898, 9.321, 5.502], [2.899, 4.072, 5.5], [0.002, 4.072, 5.5], [0.002, 11.529, 5.5], [-2.896, 4.072, 5.5], [2.898, 7.113, 5.502], [0.001, 7.113, 5.502], [0.001, 14.57, 5.502], [-2.896, 7.113, 5.502], [-1.448, 13.049, 6.213], [1.45, 5.592, 6.213], [-4.345, 5.592, 6.213], [-1.448, 5.592, 6.213], [-1.447, 10.831, 6.113], [1.45, 3.374, 6.113], [1.45, 10.831, 6.113], [-1.447, 3.374, 6.113], [-1.447, 7.811, 6.113], [-4.345, 7.811, 6.113], [1.45, 7.811, 6.113], [4.347, 7.811, 6.113], [-1.448, 9.321, 7.865], [-4.346, 9.321, 7.865], [1.449, 9.321, 7.865], [-1.448, 1.864, 7.865], [-1.448, 11.536, 7.872], [1.449, 4.079, 7.872], [1.449, 11.536, 7.872], [-1.448, 4.079, 7.872], [4.346, 7.106, 7.872], [1.449, 7.106, 7.872], [-4.346, 7.106, 7.872], [-1.448, 7.106, 7.872], [2.897, 5.593, 8.704], [0.0, 5.593, 8.704], [0.0, 13.05, 8.704], [-2.897, 5.593, 8.704], [-2.897, 10.827, 8.704], [0.0, 3.37, 8.704], [0.0, 10.827, 8.704], [2.897, 10.827, 8.704], [-2.897, 7.815, 8.704], [0.0, 0.358, 8.704], [0.0, 7.815, 8.704], [2.897, 7.815, 8.704], [-2.899, 9.322, 10.428], [-0.003, 1.864, 10.426], [-0.004, 9.322, 10.416], [2.897, 9.32, 10.424], [2.891, 4.088, 10.384], [-0.005, 4.087, 10.387], [0.0, 11.545, 10.379], [-2.896, 4.086, 10.382], [2.894, 7.098, 10.384], [-0.002, 7.098, 10.386], [-0.003, 14.557, 10.384], [-2.896, 7.099, 10.382], [4.342, 5.594, 11.224], [1.445, 5.59, 11.235], [-4.343, 5.595, 11.218], [-1.453, 5.593, 11.234], [-1.452, 10.834, 11.214], [1.442, 3.376, 11.23], [1.449, 10.829, 11.215], [-1.452, 3.373, 11.234], [-1.45, 7.812, 11.229], [-4.344, 7.813, 11.218], [1.446, 7.808, 11.228], [4.341, 7.81, 11.228], [-1.451, 9.328, 12.906], [-4.351, 9.322, 12.901], [1.44, 9.324, 12.9], [-1.46, 1.852, 12.92], [-1.462, 11.558, 12.899], [1.433, 4.085, 12.923], [1.459, 11.554, 12.891], [-1.466, 4.079, 12.925], [4.331, 7.078, 12.913], [1.452, 7.088, 12.917], [-4.331, 7.106, 12.912], [-1.456, 7.106, 12.918], [2.886, 5.558, 13.645], [-0.016, 5.6, 13.654], [0.01, 13.064, 13.608], [-2.9, 5.599, 13.625], [-2.908, 10.844, 13.663], [-0.013, 3.383, 13.678], [-0.002, 10.86, 13.57], [2.87, 10.842, 13.72], [-2.886, 7.805, 13.715], [0.003, 0.334, 13.617], [0.003, 7.798, 13.656], [2.895, 7.78, 13.706], [4.29, 13.418, 15.833], [2.748, 9.224, 15.272], [1.133, 19.83, 15.827], [1.728, 14.445, 15.534], [0.144, 10.169, 15.485], [-0.627, 15.555, 15.569], [3.462, 18.762, 15.642], [3.84, 16.077, 15.784], [2.223, 11.75, 15.977], [6.341, 15.015, 15.843], [1.409, 17.118, 15.827], [-0.301, 12.779, 16.199], [-0.991, 18.28, 15.798], [-2.694, 14.117, 16.073], [5.093, 15.487, 18.168], [3.466, 11.216, 18.213], [1.758, 21.939, 18.256], [2.616, 16.529, 18.156], [1.006, 12.249, 18.302], [0.15, 17.614, 18.164], [-1.562, 13.416, 18.325], [3.012, 13.868, 18.055], [1.384, 9.604, 17.826], [5.525, 12.788, 18.087], [0.54, 14.939, 18.001], [4.69, 18.086, 18.008], [-1.924, 16.057, 17.964], [2.226, 19.16, 18.087], [3.994, 12.746, 20.394], [2.339, 8.485, 20.394], [0.683, 19.138, 20.394], [1.511, 13.811, 20.394], [5.65, 17.007, 20.394], [-0.972, 14.877, 20.394], [3.166, 18.072, 20.394], [3.58, 15.409, 20.394], [1.925, 11.148, 20.394], [6.064, 14.344, 20.394], [1.097, 16.474, 20.394], [-0.559, 12.213, 20.394], [-1.386, 17.54, 20.394], [2.752, 20.736, 20.394], [4.646, 14.422, 22.61], [2.99, 10.161, 22.61], [1.334, 20.814, 22.61], [2.162, 15.488, 22.61], [0.507, 11.227, 22.61], [-0.321, 16.553, 22.61], [3.818, 19.749, 22.61], [2.576, 12.825, 22.61], [6.715, 16.02, 22.61], [5.059, 11.759, 22.61], [0.093, 13.89, 22.61], [4.232, 17.086, 22.61], [-2.391, 14.955, 22.61], [1.748, 18.151, 22.61]]}, "work_of_adhesion_is_capped": "The calculated work to part is larger than the metal's own work of cohesion, so the work of adhesion is the latter. The work to part is the interface's, and a margin of under about 0.1 J/m² doesn't settle which would break first.", "run_times": ["search of a film's placings with PET-MAD (152 atoms): 129 s on 16 vCPUs (AMD EPYC).", "r²SCAN+rVV10 relaxation of a slab, 5 runs (56 to 152 atoms): 63 to 903 s each on 16 vCPUs (AMD EPYC, Intel Xeon)."]}